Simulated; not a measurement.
{"formula": "Zr2MnZn", "space_group": "P4/mmm", "property": "electric field gradients and quadrupole couplings", "method": {"name": "r²SCAN", "program": "dft", "known_error": "In our tests on 74 crystals, none a known magnet or with a U, 83 quadrupole couplings lay typically 10% from the measured ones, but small ones can be far off, and in four salts with nearly degenerate d orbitals Fe's Mössbauer splittings were mostly 1.6 to 3 times too large."}, "notes": ["The gradients are for atoms at rest. Vzz is the tensor's principal value of largest size. A coupling is the size of eQVzz/h, for the isotope's tabulated quadrupole moment Q (Stone, IAEA, INDC(NDS)-0833, 2021).", "The gradients are those of the magnetic state, whose order, uneven filling of the orbitals or slight distortion can give a site a gradient or an asymmetry that the structure's symmetry forbids. Where it makes a site's atoms differ, the largest is given. An NQR line leaves out the hyperfine field of that order, which would split it.", "The remaining notes are on the crystal's structure and ground state.", "r²SCAN can give a metal moments that are too large, or that the real one lacks, and can choose the wrong order."], "caution": "Some of these results are doubtful; see the notes after them.", "values": {"sites": {"Zr": {"Vzz_1e21_V_per_m2": -0.06, "asymmetry": 0.0, "isotope": "91Zr", "quadrupole_coupling_size_MHz": 0.242, "highest_NQR_line_MHz": 0.073}, "Mn": {"Vzz_1e21_V_per_m2": -0.31, "asymmetry": 0.0, "Vzz_axis": "along c", "isotope": "55Mn", "quadrupole_coupling_size_MHz": 2.49, "highest_NQR_line_MHz": 0.748}, "Zn": {"Vzz_1e21_V_per_m2": -0.65, "asymmetry": 0.0, "isotope": "67Zn", "quadrupole_coupling_size_MHz": 1.92, "highest_NQR_line_MHz": 0.575}}}, "structure": {"cell": {"a": 3.273, "c": 6.95}, "sites": [["Zr", "2g", 0, 0, 0.2483], ["Mn", "1c", 0.5, 0.5, 0], ["Zn", "1d", 0.5, 0.5, 0.5]], "relaxed_in": "r²SCAN", "starting_structure": "a guess, made by putting other elements into a known structure and scaling its cell"}, "ground_state": {"method": "r²SCAN", "program": "dft", "energy_above_hull_meV_per_atom": 72, "magnetic_order": "antiferromagnetic"}, "notes_on_the_results": {"notes": ["At Mn, a coarser mesh of k-points changes the gradient by 7%.", "By Löwdin's projections, Mn's d orbitals hold 5.65 electrons, and dxy + dx²−y² − (dxz + dyz)/2 − dz² is −0.06, with z along the axis of Vzz. These counts move charge from anions to cations, so they compare only between sites with like neighbours, and to about 0.03 electron. A positive imbalance makes Vzz more positive, but uneven p orbitals, which aren't counted, often outweigh it.", "At Zr and Zn, a coarser mesh of k-points may change the gradient by up to a quarter, or by 0.04 × 10²¹ V/m² where it is small.", "The remaining notes are on the crystal's structure and ground state.", "Against the structure on which the magnetic orders were first compared, the lowest one's relaxation strains the crystal by up to 2.7%."]}, "run_times": {"this_property": ["r²SCAN single point with electric field gradients, 2 runs (8 atoms, spin-polarised): 21 s (1,200 k-points) and 35 s (2,592 k-points) on 16 vCPUs (AMD EPYC).", "r²SCAN single point (8 atoms, 1,452 k-points, spin-polarised): 29 s on 16 vCPUs (AMD EPYC).", "Together these used 23 vCPU-minutes."]}}